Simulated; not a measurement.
{"material": "amorphous Mg₇₀Cu₂₄Ag₆", "nominal_atomic_percent": {"Ag": 6.0, "Cu": 24.0, "Mg": 70.0}, "how_its_cells_were_made": "The learned potential PET-MAD-S 1.6 cooled 6 melts of about 100 atoms (starting temperature 1200 to 1400 K) at 14 to 16 K/ps, with its pressure corrected to DFT's, to 45% of their starting temperature, and then to 300 K in a few ps. VASP, in r²SCAN at one k-point, without spin, then relaxed each glass's atoms and volume at 0 K. So fast a quench leaves more disorder than a real glass has, and the composition may really crystallise or unmix.", "cell": "Number 5 of 6. One cell's values scatter about the glass's.", "atoms_in_the_cell": {"Ag": 6, "Cu": 24, "Mg": 70}, "structure": {"method": "A learned potential's quench, relaxed in r²SCAN by VASP.", "cubic_cell_side_angstrom": 12.376, "positions_angstrom": {"Ag": [[9.58, 5.7, 9.33], [9.27, 0.46, 9.41], [2.38, 5.09, 7.75], [5.0, 11.56, 11.28], [0.69, 10.66, 12.03], [8.29, 9.35, 2.45]], "Cu": [[3.32, 7.55, 11.6], [11.23, 8.1, 8.76], [12.31, 3.81, 3.76], [7.63, 0.8, 4.8], [8.41, 8.88, 12.11], [8.16, 3.1, 0.05], [11.94, 8.46, 6.24], [6.22, 8.54, 3.78], [3.77, 6.38, 1.33], [6.06, 3.69, 11.17], [9.56, 12.18, 5.79], [4.75, 9.1, 5.56], [0.56, 3.12, 7.75], [11.64, 2.65, 5.8], [10.63, 4.26, 7.37], [11.05, 2.73, 9.23], [4.39, 11.37, 6.12], [3.23, 9.67, 7.59], [5.23, 5.97, 11.77], [11.54, 12.29, 1.35], [9.88, 1.77, 1.14], [2.16, 2.45, 2.69], [9.23, 7.12, 1.39], [1.23, 7.59, 7.73]], "Mg": [[2.02, 3.09, 5.35], [1.12, 3.03, 10.52], [6.42, 7.18, 6.29], [4.52, 3.04, 3.47], [3.67, 7.36, 8.86], [11.58, 6.05, 2.09], [12.33, 5.53, 9.11], [0.22, 1.02, 3.77], [3.98, 1.72, 10.85], [9.9, 2.02, 3.92], [0.77, 7.82, 3.98], [5.21, 1.45, 5.9], [0.92, 10.66, 2.56], [4.66, 0.86, 1.27], [3.09, 9.98, 10.2], [10.84, 9.43, 1.17], [9.89, 10.21, 7.59], [1.48, 0.15, 9.8], [7.31, 12.13, 7.33], [6.27, 7.57, 1.34], [6.32, 5.81, 9.25], [3.67, 4.67, 10.15], [10.74, 10.24, 10.45], [10.68, 4.14, 11.58], [2.16, 9.93, 5.32], [8.53, 3.23, 9.81], [11.52, 0.62, 7.69], [10.34, 8.4, 4.04], [6.21, 4.41, 1.39], [5.83, 9.51, 8.0], [12.31, 2.96, 1.34], [3.09, 2.46, 8.12], [11.74, 10.9, 5.25], [7.42, 1.48, 2.19], [3.67, 8.54, 3.09], [4.82, 4.52, 6.51], [10.1, 4.8, 4.84], [0.93, 8.16, 10.41], [3.13, 0.15, 3.83], [8.02, 6.59, 3.74], [9.24, 4.33, 2.01], [11.28, 1.02, 11.28], [6.02, 2.6, 8.61], [6.94, 1.13, 11.3], [1.94, 0.17, 6.67], [9.55, 11.63, 3.16], [5.76, 8.55, 10.98], [0.26, 5.59, 6.01], [7.98, 4.81, 7.11], [1.73, 0.71, 0.6], [9.15, 11.75, 0.17], [1.31, 5.58, 12.07], [10.69, 7.23, 11.45], [5.06, 6.04, 3.76], [1.43, 8.11, 1.04], [9.78, 7.1, 6.78], [7.21, 3.55, 4.5], [5.87, 11.3, 3.83], [4.48, 12.14, 8.6], [3.43, 10.34, 0.74], [8.45, 8.13, 9.39], [2.09, 5.21, 3.02], [7.94, 9.83, 5.34], [0.59, 10.13, 8.13], [3.39, 3.68, 0.62], [3.07, 7.07, 5.87], [7.97, 5.84, 11.75], [9.06, 2.13, 6.91], [7.55, 10.82, 10.18], [6.51, 10.67, 0.93]]}}, "density": {"method": "The volume that VASP's r²SCAN gave after the learned potential's quench.", "known_error": "Against 31 measured amorphous metals it was 3% high on average, and its root-mean-square error in a change was 9%.", "g_per_cm3": 3.39}, "resistivity": {"method": "Calculated by the Kubo–Greenwood formula, in r²SCAN without spin, by our plane-wave PAW DFT code, at 500 eV on a shifted 3×3×3 mesh. The formula's delta function is broadened to a half-width of 0.1 eV at 1/e of its height. The conductivity is averaged over the axes. The structure is VASP's relaxed one, with no thermal motion, so the temperature enters only by the Fermi function. Spin–orbit coupling, localisation beyond the cell, and a real sample's impurities, voids and surfaces are left out.", "known_error": "It narrowly missed our bar on 93 measured amorphous metals with under 40% of Mn, Fe and Co. It was about 10% low on average, and the root-mean-square error of the logarithm was 26% (32% among films), against 53% for one constant. By a split made afterwards, the 71 that are based on transition metals give 21% against 28%, with 83% of clearly different pairs in the right order, where our bar is 85%. All ten that measure over 300 µΩ cm came out at 0.4 to 0.7 of that. Only one of the 93 held nitrogen, and none was a boride or phosphide of an early transition metal.", "cautions": ["Some of these results are doubtful; see the notes after them."], "at_300_k_microohm_cm": 63.8, "at_other_broadenings_microohm_cm": {"0.05 eV": 65.5, "0.2 eV": 67.6, "0.4 eV": 74.7}, "notes_on_the_results": {"cautions": ["In this cell, the program found no broadening at which the conductivity is level at 300 K.", "Among the 16 checked alloys that were calculated at under 100 µΩ cm, one constant did nearly as well as this method (27% against 24%), and so good a conductor can need a larger cell."]}}, "density_of_states": {"method": "Our sums over the same levels, in r²SCAN without spin, by our plane-wave PAW DFT code, each broadened by exp(−x²/s²) with s = 0.15 eV, and counting both spins.", "known_error": "It wasn't checked against measurements. A measured Sommerfeld coefficient is larger than the bare one, by the electrons' coupling to vibrations and spins.", "at_the_fermi_level_per_ev_and_atom": 0.27}, "run_times": ["r²SCAN ground state and Kubo–Greenwood sums in our DFT code (100 atoms): 208 s on 16 vCPUs (AMD EPYC)."]}